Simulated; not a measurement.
{"material": "amorphous Ca₀.₆Hf₀.₄O₁.₄ on monolayer MoTe₂", "family": "amorphous insulators on monolayer channels", "design": {"channel": "MoTe2", "host": "Ca", "guest": "Hf", "share": 0.4, "nitrogen": 0}, "what": "one periodic stack of amorphous Ca₀.₆Hf₀.₄O₁.₄ and monolayer MoTe₂, with two interfaces", "formula": "Ca36Hf24Mo12H8O88Te24", "method": "A stack is periodic, with one perfect trigonal prismatic sheet of 12 formula units between the two faces of a film of the insulator. The film was melted and quenched alone by the learned potential PET-MAD, with every mass set to 25 u, and four hydrogens on each face, which extra anions balance (two H₂O in an oxide). Restraints kept it within 21 Å, the anions apart, and each hydrogen on an anion near its face. That potential, with D3's dispersion, laid the sheet on the film and set the stack's height. Then r²SCAN+rVV10 relaxed its atoms for up to about eight steps at Γ, and r²SCAN at one other k-point lined up the sheet and the film's middle by the potentials at their atoms. The insulator's edges are medians over 6 cells of the glass alone, which PET-MAD quenched and r²SCAN relaxed. They are from PBE0 with 1/ε∞ of exact exchange, in one snapshot of PET-MAD's zero-point and 300 K vibrations. The sheet is cut from the 2H crystal, as r²SCAN+rVV10 relaxes that. Its edges are the free sheet's in HSE06, each moved as spin–orbit coupling moves r²SCAN's. The code is our DFT code, but for the crystal, the spin–orbit shifts and the glass's ε∞, which are VASP's.", "check_against_measurements": {"summary": "This method failed its check, against 20 barriers for holes by photoemission on MoS₂ and WS₂ of one or more layers. A change of insulator was 1.31 eV off (root mean square), where 0.5 was allowed and predicting no change gives 1.28. The values were 1.0 eV off, and the worst, one each of TiO₂ and ZnO, 2.5 eV. Three changes of channel on silica were 0.95 eV off, against 0.57. Six conduction edges by internal photoemission were from 0.4 eV too low to 1.4 eV too high. These figures are from before hydrogen was tethered to the anions in the melt. The channel's gap, which the barrier for electrons subtracts, is unchecked, as are the density, the permittivity and the bonds.", "properties": {}}, "caveats": ["The barriers rest on the dipoles of the film's faces, which the potential and the assumed amount of hydrogen set, and the standard errors leave that out. The potential feels no long-range field, and nothing keeps a film unpolarised. So a stack's barriers are for the film's middle, between faces whose own can differ by 2 eV. An insulator that is grown on a sheet may meet it quite differently, and its screening of the sheet's gap isn't included.", "A stack has a gap if r²SCAN gives it over 0.3 eV at its one k-point. The others are averaged in, and the mean is unsound if they are the majority.", "By our own rule, a cell is partly crystallised if its cations' strongest Bragg peak is over half a perfect crystal's. Glassy ones have 0.15 to 0.4 of it, and some lie between.", "The hybrid's gaps of these glasses can miss those of real films by about 2 eV either way. Silica's is 9.9 eV against a measured 8.9 (Afanas'ev and Stesmans, 2000).", "The quick quench leaves defects in some films, such as molecules of water, or silicon with under four anions."], "this_stack": {"electron_barrier_ev": 3.405, "hole_barrier_ev": 1.179, "r2scan_gap_at_one_k_point_ev": 1.151}, "mean_of_all_stacks": {"electron_barrier_ev": 2.956, "hole_barrier_ev": 1.628, "percent_with_a_gap": 100.0}, "partly_crystallised": false, "strongest_bragg_peak_of_the_cations": 0.19, "closest_pair_across_without_hydrogen": {"atoms": "Te–O", "angstrom": 3.07}, "hydrogens_on_no_anion": 0, "oxygens_with_two_or_more_hydrogens": 0, "quench_ps": 15.6, "structure_from_learned_potential": {"lattice_angstrom": [[12.271, 0.0, 0.0], [-6.135, 10.627, 0.0], [0.0, 0.0, 26.469]], "sites_fractional": [["Mo", 0.1759, 0.6891, 0.064], ["Te", 0.8382, 0.3539, 0.997], ["Te", 0.8386, 0.3531, 0.1311], ["Mo", 0.3388, 0.0198, 0.064], ["Te", 0.0064, 0.6876, 0.996], ["Te", 0.0079, 0.6903, 0.1289], ["Mo", 0.1733, 0.1885, 0.0637], ["Te", 0.8387, 0.8537, 0.9956], ["Te", 0.8398, 0.856, 0.1317], ["Mo", 0.3383, 0.5204, 0.0643], ["Te", 0.0077, 0.1891, 0.995], ["Te", 0.0066, 0.1883, 0.1312], ["Mo", 0.5044, 0.8535, 0.0634], ["Te", 0.1725, 0.5222, 0.9969], ["Te", 0.1724, 0.5209, 0.1321], ["Mo", 0.5067, 0.3551, 0.0648], ["Te", 0.1732, 0.0214, 0.9961], ["Te", 0.1725, 0.0216, 0.1319], ["Mo", 0.6735, 0.6877, 0.0642], ["Te", 0.3405, 0.3549, 0.9963], ["Te", 0.339, 0.3543, 0.1321], ["Mo", 0.8415, 0.0221, 0.0629], ["Te", 0.5056, 0.6863, 0.9964], ["Te", 0.5057, 0.6873, 0.1315], ["Mo", 0.671, 0.1889, 0.0631], ["Te", 0.3396, 0.8543, 0.9956], ["Te", 0.3409, 0.8544, 0.1324], ["Mo", 0.8377, 0.5203, 0.0639], ["Te", 0.5041, 0.188, 0.996], ["Te", 0.5049, 0.1861, 0.1319], ["Mo", 0.0058, 0.857, 0.0634], ["Te", 0.6714, 0.52, 0.9963], ["Te", 0.6734, 0.5217, 0.1328], ["Mo", 0.0065, 0.3546, 0.0638], ["Te", 0.6721, 0.0209, 0.9957], ["Te", 0.6737, 0.0234, 0.1287], ["Ca", 0.6333, 0.5764, 0.4477], ["O", 0.0565, 0.2702, 0.425], ["O", 0.7623, 0.6976, 0.3786], ["O", 0.0938, 0.7174, 0.7392], ["Hf", 0.139, 0.4991, 0.2886], ["O", 0.9441, 0.0013, 0.7305], ["O", 0.7614, 0.0235, 0.4197], ["O", 0.6893, 0.576, 0.7089], ["O", 0.7548, 0.4335, 0.7873], ["O", 0.1254, 0.6658, 0.51], ["Ca", 0.1781, 0.8987, 0.785], ["Ca", 0.5275, 0.9941, 0.702], ["Ca", 0.8621, 0.0829, 0.6763], ["O", 0.1262, 0.0309, 0.5285], ["O", 0.8358, 0.4007, 0.6853], ["Ca", 0.9477, 0.5779, 0.8291], ["O", 0.3068, 0.5613, 0.7814], ["O", 0.6964, 0.2935, 0.2446], ["O", 0.1941, 0.8364, 0.5933], ["Ca", 0.8876, 0.9683, 0.5482], ["O", 0.2371, 0.4745, 0.3509], ["O", 0.492, 0.657, 0.6621], ["O", 0.9423, 0.6992, 0.6337], ["Ca", 0.8544, 0.1966, 0.4629], ["O", 0.6864, 0.781, 0.4645], ["Hf", 0.0627, 0.4282, 0.3975], ["O", 0.9498, 0.7494, 0.5286], ["Ca", 0.0286, 0.3332, 0.8388], ["O", 0.9117, 0.4006, 0.4345], ["Hf", 0.6662, 0.6451, 0.3133], ["Ca", 0.5778, 0.069, 0.242], ["O", 0.4061, 0.0621, 0.6593], ["O", 0.5297, 0.327, 0.3635], ["O", 0.964, 0.9523, 0.4513], ["O", 0.0612, 0.975, 0.8152], ["O", 0.6453, 0.8968, 0.7053], ["O", 0.3175, 0.1522, 0.4361], ["O", 0.1861, 0.3125, 0.544], ["Ca", 0.6207, 0.2777, 0.6598], ["Ca", 0.1753, 0.5003, 0.5219], ["Ca", 0.36, 0.3973, 0.3141], ["O", 0.5188, 0.4328, 0.812], ["O", 0.6307, 0.9005, 0.2355], ["Hf", 0.3727, 0.6182, 0.3991], ["Ca", 0.9211, 0.3753, 0.6152], ["O", 0.086, 0.5807, 0.3468], ["Hf", 0.6069, 0.8353, 0.6337], ["O", 0.4957, 0.0944, 0.4065], ["O", 0.4386, 0.773, 0.4526], ["O", 0.1615, 0.97, 0.7002], ["Hf", 0.7881, 0.952, 0.2881], ["Ca", 0.9402, 0.6528, 0.3565], ["O", 0.4083, 0.8047, 0.6335], ["Hf", 0.3123, 0.6075, 0.632], ["Ca", 0.5011, 0.7261, 0.7485], ["O", 0.0159, 0.4617, 0.7749], ["O", 0.4682, 0.0241, 0.5419], ["O", 0.3557, 0.7672, 0.3605], ["O", 0.8241, 0.1098, 0.5364], ["O", 0.3609, 0.6319, 0.5533], ["O", 0.5848, 0.8695, 0.5524], ["Hf", 0.6545, 0.0738, 0.5586], ["O", 0.4586, 0.1819, 0.2855], ["O", 0.7108, 0.457, 0.4729], ["O", 0.9822, 0.0594, 0.2587], ["O", 0.9209, 0.4151, 0.8766], ["Ca", 0.1564, 0.3859, 0.7191], ["O", 0.6422, 0.1909, 0.7386], ["Ca", 0.5577, 0.9395, 0.3978], ["Ca", 0.924, 0.5717, 0.4765], ["O", 0.6096, 0.4227, 0.5972], ["O", 0.2558, 0.9583, 0.345], ["Ca", 0.0539, 0.1862, 0.3454], ["Hf", 0.6773, 0.5744, 0.7824], ["Ca", 0.3341, 0.4223, 0.8261], ["O", 0.1196, 0.5589, 0.5991], ["O", 0.1427, 0.269, 0.7929], ["O", 0.2553, 0.6662, 0.2634], ["Hf", 0.0436, 0.6708, 0.5781], ["O", 0.0002, 0.0654, 0.6167], ["Hf", 0.252, 0.8081, 0.309], ["O", 0.6567, 0.1991, 0.4901], ["Ca", 0.9753, 0.8989, 0.6612], ["O", 0.5474, 0.473, 0.2767], ["Ca", 0.7597, 0.6448, 0.5857], ["Ca", 0.2262, 0.7571, 0.4361], ["Hf", 0.8188, 0.3343, 0.7538], ["Hf", 0.3665, 0.1428, 0.3657], ["O", 0.9932, 0.3275, 0.3289], ["O", 0.0199, 0.2846, 0.6527], ["O", 0.3023, 0.2119, 0.6145], ["Ca", 0.8566, 0.8661, 0.7959], ["O", 0.6465, 0.715, 0.7948], ["O", 0.5786, 0.5953, 0.5375], ["Hf", 0.1177, 0.1099, 0.7638], ["O", 0.1663, 0.7174, 0.8355], ["Hf", 0.3166, 0.1504, 0.6874], ["Hf", 0.8048, 0.8907, 0.4094], ["O", 0.6602, 0.863, 0.342], ["O", 0.8642, 0.1971, 0.7788], ["O", 0.7066, 0.2486, 0.5886], ["Hf", 0.8405, 0.2993, 0.2864], ["O", 0.4733, 0.2536, 0.5199], ["Hf", 0.0719, 0.8829, 0.4828], ["Hf", 0.6256, 0.3682, 0.2966], ["Ca", 0.2439, 0.8392, 0.6748], ["O", 0.2024, 0.4011, 0.8887], ["Ca", 0.1616, 0.1869, 0.4754], ["O", 0.7772, 0.5576, 0.298], ["Hf", 0.4377, 0.1019, 0.4778], ["Ca", 0.5169, 0.2654, 0.7809], ["Ca", 0.6807, 0.3075, 0.4159], ["O", 0.4074, 0.9137, 0.2732], ["Ca", 0.8958, 0.6075, 0.7087], ["O", 0.9173, 0.9713, 0.3444], ["Ca", 0.346, 0.818, 0.5495], ["O", 0.6693, 0.0334, 0.6305], ["O", 0.978, 0.4534, 0.249], ["Ca", 0.468, 0.761, 0.2864], ["O", 0.2096, 0.3886, 0.257], ["O", 0.7636, 0.8295, 0.6138], ["Ca", 0.0881, 0.966, 0.3053], ["O", 0.186, 0.2153, 0.696], ["O", 0.2354, 0.1804, 0.3351], ["O", 0.481, 0.3061, 0.7033], ["O", 0.2677, 0.9329, 0.4833], ["O", 0.2947, 0.4344, 0.6379], ["Ca", 0.2937, 0.0454, 0.5763], ["O", 0.3582, 0.8231, 0.749], ["Hf", 0.5247, 0.7113, 0.5079], ["Ca", 0.93, 0.6093, 0.2402], ["O", 0.8662, 0.4942, 0.557], ["O", 0.0386, 0.7528, 0.4254], ["O", 0.8628, 0.6871, 0.7967], ["O", 0.4396, 0.5539, 0.4514], ["O", 0.49, 0.6123, 0.3398], ["Hf", 0.6717, 0.356, 0.5396], ["O", 0.2137, 0.5919, 0.6933], ["Ca", 0.5077, 0.479, 0.6661], ["O", 0.7692, 0.1135, 0.2828], ["O", 0.7542, 0.7799, 0.2643], ["Hf", 0.1466, 0.2419, 0.6177], ["O", 0.3016, 0.1319, 0.7684], ["O", 0.0697, 0.7716, 0.2871], ["O", 0.7617, 0.3474, 0.3391], ["Hf", 0.2073, 0.6501, 0.7639], ["Ca", 0.4145, 0.3899, 0.5557], ["O", 0.2058, 0.5563, 0.4385], ["H", 0.2031, 0.363, 0.2223], ["H", 0.4019, 0.1507, 0.2573], ["H", 0.6313, 0.8476, 0.2087], ["H", 0.0017, 0.1009, 0.2263], ["H", 0.2217, 0.4685, 0.9118], ["H", 0.7899, 0.1159, 0.7819], ["H", 0.8637, 0.3813, 0.9045], ["H", 0.2113, 0.7222, 0.8658]]}, "structure_after_r2scan": {"lattice_angstrom": [[12.271, 0.0, 0.0], [-6.135, 10.627, 0.0], [0.0, 0.0, 26.469]], "sites_fractional": [["Mo", 0.1655, 0.7567, 0.0575], ["Te", 0.8277, 0.425, 0.9898], ["Te", 0.8304, 0.4249, 0.126], ["Mo", 0.3286, 0.0896, 0.0577], ["Te", 0.9965, 0.7573, 0.9903], ["Te", 0.9978, 0.758, 0.1246], ["Mo", 0.1648, 0.2575, 0.0572], ["Te", 0.8303, 0.9244, 0.9894], ["Te", 0.8306, 0.9248, 0.1256], ["Mo", 0.3264, 0.5872, 0.0567], ["Te", 0.9967, 0.2574, 0.9894], ["Te", 0.9969, 0.2584, 0.125], ["Mo", 0.4953, 0.9244, 0.0573], ["Te", 0.1618, 0.5898, 0.9883], ["Te", 0.162, 0.5888, 0.1257], ["Mo", 0.4984, 0.4258, 0.0589], ["Te", 0.1636, 0.091, 0.9889], ["Te", 0.1638, 0.0916, 0.1259], ["Mo", 0.6645, 0.7573, 0.0576], ["Te", 0.3325, 0.423, 0.9893], ["Te", 0.3296, 0.4241, 0.1256], ["Mo", 0.8296, 0.0901, 0.0576], ["Te", 0.4958, 0.7565, 0.9897], ["Te", 0.4933, 0.7545, 0.1239], ["Mo", 0.6634, 0.2585, 0.0584], ["Te", 0.3295, 0.924, 0.9892], ["Te", 0.3299, 0.9238, 0.126], ["Mo", 0.8275, 0.5902, 0.0581], ["Te", 0.4967, 0.2584, 0.9905], ["Te", 0.4958, 0.2567, 0.1264], ["Mo", 0.9974, 0.9264, 0.0576], ["Te", 0.6629, 0.5904, 0.9895], ["Te", 0.6638, 0.5924, 0.1271], ["Mo", 0.9957, 0.4252, 0.0569], ["Te", 0.6632, 0.0921, 0.9898], ["Te", 0.6629, 0.0906, 0.1248], ["Ca", 0.6353, 0.5595, 0.4471], ["O", 0.0607, 0.2568, 0.4259], ["O", 0.7656, 0.686, 0.3767], ["O", 0.0855, 0.6898, 0.7455], ["Hf", 0.1463, 0.4892, 0.29], ["O", 0.9454, 0.9784, 0.7347], ["O", 0.7659, 0.0092, 0.4219], ["O", 0.6898, 0.5579, 0.7161], ["O", 0.7554, 0.4111, 0.7894], ["O", 0.1277, 0.6491, 0.5111], ["Ca", 0.1819, 0.8779, 0.7879], ["Ca", 0.5256, 0.9722, 0.7036], ["Ca", 0.8641, 0.0634, 0.6806], ["O", 0.1264, 0.0134, 0.5298], ["O", 0.8327, 0.3787, 0.6867], ["Ca", 0.9499, 0.5534, 0.8302], ["O", 0.3096, 0.5425, 0.7832], ["O", 0.7033, 0.284, 0.2445], ["O", 0.1966, 0.8182, 0.5945], ["Ca", 0.8913, 0.9527, 0.5507], ["O", 0.2417, 0.4604, 0.352], ["O", 0.4947, 0.638, 0.664], ["O", 0.9444, 0.6792, 0.636], ["Ca", 0.858, 0.1825, 0.4646], ["O", 0.6891, 0.7645, 0.4641], ["Hf", 0.0682, 0.4144, 0.3989], ["O", 0.9524, 0.7326, 0.5302], ["Ca", 0.0204, 0.3067, 0.8393], ["O", 0.9165, 0.3873, 0.4354], ["Hf", 0.6707, 0.6338, 0.3112], ["Ca", 0.5835, 0.062, 0.2465], ["O", 0.4062, 0.0427, 0.661], ["O", 0.5362, 0.3183, 0.3633], ["O", 0.9674, 0.936, 0.4515], ["O", 0.0638, 0.9541, 0.8196], ["O", 0.6461, 0.8768, 0.7076], ["O", 0.3259, 0.1427, 0.4374], ["O", 0.1869, 0.2943, 0.5465], ["Ca", 0.6166, 0.2534, 0.6612], ["Ca", 0.1773, 0.4819, 0.5232], ["Ca", 0.3664, 0.3864, 0.3154], ["O", 0.516, 0.4101, 0.8179], ["O", 0.6407, 0.9041, 0.2332], ["Hf", 0.3777, 0.6061, 0.3998], ["Ca", 0.9228, 0.3564, 0.617], ["O", 0.0956, 0.5725, 0.3479], ["Hf", 0.6089, 0.8163, 0.6358], ["O", 0.5024, 0.0844, 0.4066], ["O", 0.4439, 0.7585, 0.4539], ["O", 0.1618, 0.947, 0.7034], ["Hf", 0.7929, 0.9455, 0.2888], ["Ca", 0.9421, 0.6341, 0.3564], ["O", 0.4101, 0.7848, 0.6356], ["Hf", 0.3144, 0.5881, 0.6337], ["Ca", 0.5053, 0.7061, 0.7511], ["O", 0.0144, 0.4339, 0.7766], ["O", 0.472, 0.0049, 0.5419], ["O", 0.3625, 0.7562, 0.3614], ["O", 0.8279, 0.0953, 0.5381], ["O", 0.3643, 0.6121, 0.5548], ["O", 0.5885, 0.8511, 0.5542], ["Hf", 0.6573, 0.0556, 0.5606], ["O", 0.4678, 0.1683, 0.2865], ["O", 0.7122, 0.4405, 0.4744], ["O", 0.989, 0.0523, 0.2601], ["O", 0.9024, 0.3772, 0.8798], ["Ca", 0.1575, 0.3663, 0.7217], ["O", 0.6394, 0.1687, 0.7407], ["Ca", 0.5623, 0.9272, 0.3997], ["Ca", 0.9257, 0.5555, 0.4778], ["O", 0.6128, 0.4067, 0.5997], ["O", 0.2619, 0.9462, 0.3468], ["Ca", 0.0604, 0.1766, 0.3447], ["Hf", 0.6765, 0.5528, 0.7897], ["Ca", 0.3321, 0.4063, 0.8308], ["O", 0.1231, 0.5417, 0.6005], ["O", 0.1441, 0.248, 0.7984], ["O", 0.2636, 0.6549, 0.264], ["Hf", 0.0461, 0.6531, 0.5794], ["O", 0.001, 0.0466, 0.6198], ["Hf", 0.2578, 0.796, 0.3105], ["O", 0.6599, 0.1848, 0.4908], ["Ca", 0.9754, 0.8791, 0.6637], ["O", 0.5512, 0.4603, 0.2754], ["Ca", 0.7634, 0.6277, 0.5851], ["Ca", 0.2282, 0.7421, 0.4372], ["Hf", 0.8161, 0.3105, 0.7545], ["Hf", 0.3738, 0.1318, 0.3672], ["O", 0.9986, 0.3185, 0.3297], ["O", 0.0206, 0.2658, 0.6553], ["O", 0.3005, 0.19, 0.6173], ["Ca", 0.8582, 0.844, 0.8011], ["O", 0.6457, 0.694, 0.8004], ["O", 0.5832, 0.5775, 0.5366], ["Hf", 0.1189, 0.089, 0.7679], ["O", 0.1684, 0.6889, 0.8401], ["Hf", 0.3152, 0.1288, 0.6898], ["Hf", 0.8084, 0.8764, 0.4101], ["O", 0.6637, 0.8578, 0.3417], ["O", 0.8617, 0.1711, 0.7779], ["O", 0.7071, 0.2301, 0.5902], ["Hf", 0.8482, 0.2935, 0.2869], ["O", 0.4747, 0.2342, 0.5237], ["Hf", 0.0738, 0.866, 0.484], ["Hf", 0.632, 0.359, 0.2961], ["Ca", 0.2401, 0.8166, 0.6765], ["O", 0.1962, 0.4104, 0.8906], ["Ca", 0.164, 0.1709, 0.4765], ["O", 0.7843, 0.5508, 0.2939], ["Hf", 0.4432, 0.088, 0.479], ["Ca", 0.5151, 0.2442, 0.7833], ["Ca", 0.6869, 0.2956, 0.4163], ["O", 0.4126, 0.9025, 0.2742], ["Ca", 0.8905, 0.5835, 0.7099], ["O", 0.9207, 0.9607, 0.3448], ["Ca", 0.3491, 0.7994, 0.5513], ["O", 0.6715, 0.0147, 0.6324], ["O", 0.9866, 0.4453, 0.2489], ["Ca", 0.4774, 0.755, 0.2868], ["O", 0.2137, 0.375, 0.2584], ["O", 0.7655, 0.8096, 0.6157], ["Ca", 0.0927, 0.9527, 0.309], ["O", 0.184, 0.1934, 0.6997], ["O", 0.2422, 0.1679, 0.3356], ["O", 0.4795, 0.2851, 0.7058], ["O", 0.27, 0.9192, 0.4835], ["O", 0.297, 0.4147, 0.641], ["Ca", 0.2963, 0.0276, 0.5773], ["O", 0.3532, 0.8041, 0.7512], ["Hf", 0.5281, 0.6941, 0.5089], ["Ca", 0.9425, 0.604, 0.2381], ["O", 0.8679, 0.4764, 0.5582], ["O", 0.0385, 0.7354, 0.4261], ["O", 0.8579, 0.6625, 0.8085], ["O", 0.4433, 0.5389, 0.451], ["O", 0.4962, 0.6023, 0.3395], ["Hf", 0.6746, 0.3392, 0.5415], ["O", 0.2142, 0.5731, 0.6951], ["Ca", 0.5135, 0.4616, 0.6697], ["O", 0.7761, 0.1076, 0.2853], ["O", 0.7498, 0.7711, 0.2627], ["Hf", 0.1478, 0.2235, 0.6203], ["O", 0.3015, 0.1101, 0.7714], ["O", 0.0761, 0.7605, 0.2874], ["O", 0.7723, 0.3476, 0.339], ["Hf", 0.2076, 0.6291, 0.7655], ["Ca", 0.4177, 0.3731, 0.5586], ["O", 0.2113, 0.5428, 0.4395], ["H", 0.21, 0.3557, 0.2231], ["H", 0.405, 0.1389, 0.2603], ["H", 0.6438, 0.8485, 0.2083], ["H", 0.0117, 0.0983, 0.2287], ["H", 0.2074, 0.4921, 0.8978], ["H", 0.7878, 0.0891, 0.7807], ["H", 0.8141, 0.3294, 0.8872], ["H", 0.2189, 0.6968, 0.8691]]}, "definitions": "The barrier for holes is the channel's valence edge less the insulator's, and that for electrons is the insulator's conduction edge less the channel's. By our own rule, the glass's valence edge passes over one filled level for every 20 anions, which in oxides usually puts it 0.2 to 0.7 eV under the highest, and with nitrogen can put it further. Its conduction edge passes over up to as many empty levels that are spread over fewer than ten atoms.", "run_times": ["r²SCAN and HSE06 on the channel in our DFT code, 2 runs (3 to 12 atoms): 17 to 235 s each on 16 vCPUs (AMD EPYC, Intel Xeon).", "melt, quench and vibrations of the glass with PET-MAD, 6 runs (108 atoms): 1,564 to 2,542 s each on 4 vCPUs (AMD EPYC).", "r²SCAN relaxation of the glass in our DFT code, 6 runs (108 atoms): 190 to 633 s each on 16 vCPUs (AMD EPYC, Intel Xeon).", "levels of the glass in our DFT code, once with HSE06 and twice with dielectric-dependent PBE0, 6 runs (108 atoms): 453 to 905 s each on 16 vCPUs (AMD EPYC, Intel Xeon).", "melt and quench of the film with PET-MAD, 16 runs (156 atoms): 2,237 to 2,769 s each on 4 vCPUs (AMD EPYC).", "relaxation of the sheet on the film with PET-MAD and D3, 16 runs (192 atoms): 594 to 1,136 s each on 4 vCPUs (AMD EPYC).", "r²SCAN+rVV10 relaxation of the stack in our DFT code, 16 runs (192 atoms): 153 to 518 s each on 16 vCPUs (AMD EPYC, Intel Xeon)."]}